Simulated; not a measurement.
{"material": "amorphous SiO₂/largely crystalline HfO₂ with an oxide layer of Cs", "family": "dipole layers between amorphous silica and largely crystalline hafnia", "design": {"dopant": "Cs", "codopant": null, "share": 50}, "added_cations_1e14_per_cm2": {"Cs": 7.26}, "method": "Learned potentials made this structure. NEP89 quenched the two films, and PET-MAD relaxed them, and then, with every mass set to 25 u, melted the middle of the stack at 5000 K, held it at 3200 K for 4.5 ps, cooled it to 1400 K in 9 ps and then to 100 K, and relaxed it. r²SCAN at 500 eV (PAW, Γ point, dipole correction) then relaxed it for up to 12 steps, towards 0.12 eV/Å. Atoms tagged 0 stayed where the potentials put them, and those tagged 2 moved as one body. The undoped stacks' and crystalline oxides' values were calculated beforehand in the DFT code, with the same PAW files. A threshold shift is the vacuum step of a blank, which is the same stack with a layer of HfO₂, less this stack's.", "check_against_measurements": "This method missed its check: for six elements, differences between mean shifts were 0.32 V off, where 0.25 was allowed and predicting no change gives 0.44. That supports a large change's direction, and not its size. The other quantities are unchecked. No measured shift was compared for Cs.", "limits": "There is no silicon channel, gate metal or fixed charge, and the layer was put at the interface by hand. The potentials have no explicit long-range electrostatics. PET-MAD's energies favour large dipoles more than r²SCAN's do, so it probably exaggerates differences between layers. The slab's free faces can set its gap. The melt's height is fixed by an assumed volume for each oxide, which the added thickness mostly repeats.", "note": "This is one small glass. Its step scatters from glass to glass by 0.6 to 1.2 V, depending on the layer, so only the mean of many is a prediction. A state's shares are as the DFT code divides it among the atoms, and another division would give other shares.", "zero_of_the_shifts": "The blank only adds HfO₂ to HfO₂, which should shift nothing, yet its vacuum step lies 0.26 ± 0.05 V from that of the stack with no layer, for an unknown cause. So the zero of these shifts is unsure by about that much, and those from the blank were mostly more negative than the measured ones.", "threshold_shift_of_all_cells_V": {"mean": -2.41, "standard_error": 0.131, "cells": 118, "mean_from_the_stack_with_no_layer": -2.133}, "r2SCAN": {"vacuum_step_hafnia_less_silica_eV": 0.562, "slab_gap_eV": 3.51, "highest_filled_state_shares": {"O": 0.91, "Si": 0.0, "Hf": 0.05, "Cs": 0.04}, "lowest_empty_state_shares": {"O": 0.65, "Si": 0.25, "Hf": 0.01, "Cs": 0.09}, "threshold_shift_V": -2.155, "largest_force_left_eV_per_angstrom": 0.11, "dopants": {"Cs": {"effective_coordination_number": 5.45, "oxygen_bond_angstrom": 3.033, "share_of_its_oxygens_on_Si": 0.66, "share_of_its_oxygens_on_Hf": 0.34}}, "Si_O_Si_bridges": 47, "oxygens_on_one_Si": 3, "O_O_bonds": 0}, "structure_from_the_learned_potentials": {"cell_angstrom": [10.5, 10.5, 31.0], "elements": "O O O Si O O Si O O Si Si Si O O Si Si O Si O Si O Si Si Si O O Si O Si O O O Si Si O O Si O O Si O O Si O O O O O O O O O O Si O Si Si O O Si O O O O O O O O Si O O O O O O O Hf Hf Hf Hf Hf Hf O Hf O Hf O O O O Hf O Hf O O O Hf O O Hf O O O O O O Hf Hf O O O O Hf Hf O O O O O O O O O O Hf O O O O O Hf Hf Hf Hf O Hf O Hf O O O O O Hf Cs Cs Cs Cs Cs O Cs O Cs O O Cs", "tags": "100100001000001110111101111100100010100001000010111100110001100001110101211222212111111212221122221122111111212121212111212221212211222212121221111111111111", "positions_angstrom": [[0.104, 9.928, 14.032], [1.394, 6.51, 7.724], [8.62, 4.161, 5.467], [0.538, 6.655, 11.398], [8.257, 10.079, 9.007], [5.277, 7.773, 5.939], [3.845, 8.242, 6.507], [9.301, 0.424, 6.905], [4.028, 4.586, 12.173], [4.896, 7.31, 9.217], [1.675, 0.043, 9.093], [8.517, 4.153, 8.595], [9.757, 8.275, 7.638], [2.667, 0.768, 8.056], [8.078, 10.15, 10.69], [6.967, 2.528, 11.417], [5.717, 2.513, 12.449], [6.628, 7.547, 6.793], [4.319, 5.975, 9.962], [3.531, 0.857, 11.322], [4.112, 1.848, 10.159], [7.262, 7.38, 13.526], [4.367, 3.67, 6.51], [5.323, 8.802, 11.8], [7.819, 1.187, 11.214], [9.968, 5.483, 11.874], [8.385, 5.19, 11.517], [0.512, 7.861, 12.432], [2.022, 5.938, 6.342], [6.277, 7.185, 8.36], [6.836, 9.317, 11.202], [3.202, 4.806, 6.375], [3.911, 0.792, 7.045], [8.727, 9.536, 7.556], [6.422, 2.85, 9.89], [3.847, 7.892, 8.111], [9.929, 9.043, 12.931], [3.892, 2.138, 6.087], [4.679, 3.568, 8.099], [0.535, 7.675, 8.445], [0.061, 2.708, 6.636], [7.964, 3.693, 12.006], [7.195, 4.681, 6.137], [7.486, 8.92, 6.725], [1.434, 8.998, 8.689], [0.747, 5.16, 5.625], [9.43, 9.669, 11.464], [3.81, 9.864, 6.264], [0.118, 7.044, 9.876], [4.872, 8.508, 10.238], [6.025, 8.42, 13.278], [3.153, 1.996, 12.434], [7.202, 4.192, 7.675], [10.064, 4.243, 6.287], [7.45, 6.31, 12.205], [3.678, 6.035, 11.492], [5.148, 2.332, 9.028], [7.341, 6.294, 6.076], [0.371, 0.977, 8.891], [4.269, 3.14, 12.972], [2.21, 0.204, 10.612], [2.702, 7.331, 5.752], [9.688, 4.899, 7.738], [8.979, 2.593, 8.712], [5.714, 4.137, 5.659], [2.026, 5.993, 11.374], [4.118, 3.294, 14.525], [8.315, 5.054, 9.902], [9.943, 1.676, 7.76], [4.162, 7.35, 12.25], [5.21, 1.019, 8.041], [4.413, 10.21, 12.047], [10.014, 0.829, 25.533], [1.212, 9.741, 19.856], [9.946, 4.391, 21.797], [1.265, 3.222, 23.517], [3.018, 4.64, 23.998], [1.265, 1.977, 25.105], [8.271, 7.222, 25.108], [9.812, 5.594, 19.762], [6.517, 4.641, 23.998], [8.283, 3.04, 21.424], [9.984, 9.635, 21.886], [8.297, 8.235, 21.313], [1.271, 4.674, 19.929], [3.092, 0.474, 19.716], [0.906, 1.85, 19.712], [8.276, 8.471, 23.525], [6.548, 4.37, 21.919], [1.267, 5.75, 23.718], [10.018, 9.886, 24.011], [1.268, 8.471, 23.525], [1.243, 3.159, 21.329], [6.529, 1.862, 21.773], [10.021, 8.518, 25.487], [3.016, 8.52, 25.481], [8.266, 1.975, 25.103], [3.015, 3.272, 25.473], [3.067, 9.591, 21.872], [6.526, 5.666, 20.377], [10.016, 3.271, 25.478], [4.766, 0.501, 23.714], [8.045, 6.883, 19.749], [8.262, 1.608, 19.869], [8.26, 9.635, 19.853], [3.073, 4.36, 21.826], [4.714, 8.263, 21.32], [3.245, 5.542, 19.762], [4.768, 5.754, 23.71], [6.524, 7.141, 21.761], [6.514, 3.271, 25.469], [9.997, 1.864, 21.809], [3.014, 9.888, 24.007], [6.559, 0.455, 20.359], [3.021, 6.077, 25.526], [4.92, 4.304, 19.878], [8.268, 0.498, 23.719], [10.217, 7.241, 20.975], [4.837, 9.618, 19.834], [2.804, 7.212, 20.944], [3.016, 0.831, 25.529], [10.098, 5.856, 17.918], [1.264, 0.499, 23.72], [4.764, 3.228, 23.514], [6.516, 9.889, 24.006], [4.982, 1.605, 19.78], [6.518, 6.078, 25.525], [2.995, 0.807, 17.876], [8.272, 3.222, 23.517], [8.269, 5.751, 23.714], [9.995, 0.546, 20.342], [4.714, 2.952, 21.39], [4.765, 1.977, 25.099], [4.769, 7.224, 25.104], [10.017, 6.076, 25.53], [10.018, 4.637, 24.002], [4.975, 6.851, 19.777], [1.268, 7.223, 25.109], [2.95, 1.901, 21.259], [6.519, 8.52, 25.478], [6.527, 9.618, 21.861], [4.767, 8.476, 23.522], [6.514, 0.831, 25.527], [1.314, 8.469, 21.414], [0.084, 8.597, 17.107], [9.333, 5.173, 15.194], [6.249, 8.178, 17.419], [2.676, 0.254, 14.816], [1.385, 3.341, 17.29], [8.687, 8.174, 13.59], [5.225, 2.909, 17.159], [8.135, 4.347, 19.832], [1.737, 3.742, 9.553], [7.005, 6.603, 14.888], [3.142, 5.552, 17.887], [4.014, 6.162, 15.052]]}, "structure_after_r2SCAN": {"cell_angstrom": [10.5, 10.5, 31.0], "elements": "O O O Si O O Si O O Si Si Si O O Si Si O Si O Si O Si Si Si O O Si O Si O O O Si Si O O Si O O Si O O Si O O O O O O O O O O Si O Si Si O O Si O O O O O O O O Si O O O O O O O Hf Hf Hf Hf Hf Hf O Hf O Hf O O O O Hf O Hf O O O Hf O O Hf O O O O O O Hf Hf O O O O Hf Hf O O O O O O O O O O Hf O O O O O Hf Hf Hf Hf O Hf O Hf O O O O O Hf Cs Cs Cs Cs Cs O Cs O Cs O O Cs", "tags": "100100001000001110111101111100100010100001000010111100110001100001110101211222212111111212221122221122111111212121212111212221212211222212121221111111111111", "positions_angstrom": [[0.166, 10.036, 13.897], [1.394, 6.51, 7.724], [8.62, 4.161, 5.467], [0.561, 6.657, 11.389], [8.257, 10.079, 9.007], [5.277, 7.773, 5.939], [3.845, 8.242, 6.507], [9.301, 0.424, 6.905], [4.032, 4.549, 12.084], [4.896, 7.31, 9.217], [1.675, 0.043, 9.093], [8.517, 4.153, 8.595], [9.757, 8.275, 7.638], [2.667, 0.768, 8.056], [8.099, 10.154, 10.68], [6.988, 2.528, 11.398], [5.734, 2.501, 12.418], [6.628, 7.547, 6.793], [4.326, 5.968, 9.93], [3.56, 0.831, 11.32], [4.123, 1.835, 10.158], [7.376, 7.351, 13.465], [4.367, 3.67, 6.51], [5.364, 8.767, 11.801], [7.851, 1.191, 11.213], [10.028, 5.445, 11.839], [8.441, 5.184, 11.499], [0.531, 7.868, 12.412], [2.022, 5.938, 6.342], [6.277, 7.185, 8.36], [6.872, 9.319, 11.221], [3.202, 4.806, 6.375], [3.911, 0.792, 7.045], [8.727, 9.536, 7.556], [6.437, 2.837, 9.873], [3.847, 7.892, 8.111], [9.977, 9.089, 12.863], [3.892, 2.138, 6.087], [4.679, 3.568, 8.099], [0.535, 7.675, 8.445], [0.061, 2.708, 6.636], [7.983, 3.697, 11.984], [7.195, 4.681, 6.137], [7.486, 8.92, 6.725], [1.434, 8.998, 8.689], [0.747, 5.16, 5.625], [9.484, 9.675, 11.38], [3.81, 9.864, 6.264], [0.118, 7.051, 9.874], [4.925, 8.514, 10.224], [6.073, 8.337, 13.265], [3.175, 1.967, 12.428], [7.202, 4.192, 7.675], [10.064, 4.243, 6.287], [7.537, 6.364, 12.099], [3.696, 6.021, 11.459], [5.148, 2.332, 9.028], [7.341, 6.294, 6.076], [0.371, 0.977, 8.891], [4.283, 3.135, 12.931], [2.23, 0.193, 10.606], [2.702, 7.331, 5.752], [9.688, 4.899, 7.738], [8.979, 2.593, 8.712], [5.714, 4.137, 5.659], [2.051, 6.011, 11.35], [4.144, 3.34, 14.469], [8.328, 5.054, 9.889], [9.943, 1.676, 7.76], [4.193, 7.342, 12.197], [5.21, 1.019, 8.041], [4.45, 10.182, 12.033], [10.652, 0.658, 25.026], [1.852, 9.582, 19.345], [10.556, 4.236, 21.285], [1.902, 3.052, 23.01], [3.655, 4.469, 23.491], [1.902, 1.806, 24.598], [8.908, 7.051, 24.601], [10.447, 5.416, 19.298], [7.154, 4.47, 23.49], [8.913, 2.884, 20.92], [10.617, 9.479, 21.373], [8.933, 8.083, 20.803], [1.887, 4.519, 19.468], [3.73, 0.299, 19.258], [1.535, 1.698, 19.2], [8.914, 8.3, 23.018], [7.193, 4.204, 21.41], [1.904, 5.579, 23.21], [10.655, 9.715, 23.504], [1.906, 8.301, 23.017], [1.869, 2.983, 20.822], [7.18, 1.689, 21.289], [10.658, 8.347, 24.98], [3.654, 8.349, 24.974], [8.904, 1.804, 24.596], [3.652, 3.102, 24.966], [3.699, 9.444, 21.358], [7.162, 5.522, 19.883], [10.653, 3.1, 24.971], [5.403, 0.331, 23.207], [8.681, 6.737, 19.238], [8.896, 1.46, 19.363], [8.902, 9.478, 19.329], [3.716, 4.194, 21.314], [5.344, 8.102, 20.835], [3.875, 5.358, 19.36], [5.406, 5.583, 23.202], [7.169, 6.975, 21.267], [7.151, 3.1, 24.962], [10.633, 1.705, 21.305], [3.652, 9.717, 23.5], [7.203, 0.306, 19.875], [3.659, 5.906, 25.019], [5.571, 4.143, 19.403], [8.906, 0.327, 23.211], [10.859, 7.094, 20.449], [5.467, 9.462, 19.361], [3.432, 7.062, 20.473], [3.653, 0.661, 25.022], [10.685, 5.62, 17.427], [1.901, 0.329, 23.213], [5.401, 3.057, 23.007], [7.153, 9.718, 23.499], [5.626, 1.442, 19.308], [7.155, 5.907, 25.018], [3.697, 0.62, 17.411], [8.909, 3.052, 23.009], [8.906, 5.58, 23.207], [10.636, 0.401, 19.836], [5.365, 2.787, 20.899], [5.402, 1.807, 24.592], [5.407, 7.053, 24.597], [10.654, 5.905, 25.023], [10.655, 4.466, 23.495], [5.595, 6.696, 19.3], [1.905, 7.052, 24.602], [3.583, 1.752, 20.754], [7.156, 8.349, 24.971], [7.177, 9.446, 21.349], [5.405, 8.305, 23.015], [7.151, 0.66, 25.02], [1.943, 8.32, 20.914], [0.187, 8.392, 16.793], [9.06, 4.48, 15.441], [6.674, 8.28, 17.021], [2.887, -0.052, 14.733], [1.952, 3.223, 16.722], [8.709, 8.281, 13.53], [5.714, 2.782, 16.778], [8.759, 4.187, 19.312], [1.641, 3.623, 9.802], [7.213, 6.471, 14.768], [3.765, 5.267, 17.491], [4.159, 6.244, 14.988]]}, "run_times": ["melt and quench of 2 cells with the learned potential PET-MAD, 64 runs (156 atoms): 2,062 to 5,764 s each on 4 vCPUs (AMD EPYC, Intel Xeon).", "r²SCAN relaxation, 125 runs (156 atoms): 145 to 1,074 s each on 16 vCPUs (AMD EPYC, Intel Xeon).", "HSE06 single point, 4 runs (156 atoms): 440 to 993 s each on 16 vCPUs (AMD EPYC, Intel Xeon)."]}